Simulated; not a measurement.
{"material": "amorphous Ta₅₆Mg₂₆Hf₁₁Zr₇ oxide", "family": "amorphous high-κ oxides", "design": {"base": "Ta", "second": "Mg", "second_percent": 26, "third": "Hf", "third_percent": 11, "fourth": "Zr", "fourth_percent": 7, "nitrogen": 0}, "nominal_atomic_percent": {"Hf": 3.64, "Mg": 8.61, "O": 66.89, "Ta": 18.54, "Zr": 2.32}, "method": "One cell of this glass, which learned potentials quenched from the melt and DFT then relaxed. One cell's values scatter about the glass's. Springs kept the hot anions from pairing. So fast a quench leaves more disorder than a real glass has, and the composition may really crystallise or unmix. VASP then calculated the cells in r²SCAN+rVV10 at one k-point, without spin. A cell counts as relaxed if no force is over 0.15 eV/Å. A learned potential proposes how the ions follow a strain or a field, and directions in which it slides are pinned. That can leave one cell's modulus a fifth too high. The moduli are Voigt's averages, an upper bound. Neighbours are counted within 1.32 times the cation's usual distance to its three nearest anions, and their means are over the cations. The mean bond length averages each kind of bond's median. The formation energy is from the elements' crystals and molecules, whose runs had their own cutoff and k-meshes, with no correction. The electrons' responses are plain r²SCAN's. The spectrum is of independent electrons on a finer mesh, with the empty bands raised by HSE06's shift. Tauc's line is fitted where α is 30,000 to 200,000 per cm, and no gap is given where it ends well below the cells' lowest transitions. The index is at 633 nm, from ε∞ in a finite field, with that spectrum's dispersion.", "check_against_measurements": {"summary": "Against measurements on dense films and bulk glasses of oxides and oxynitrides, this method's mean error, and its root-mean-square error in a change, were: density 1% low and 5% (45 cases); Young's modulus 18% low and 21% (29 cases); index 1% high and 3% (34 cases); dielectric constant κ 3% low and 37% (76 cases); Tauc gap 13% low and 23% (31 cases, and 1 with no value). Over amorphous materials of all sorts, they were 1% high and 2% for 50 bond lengths, and 1% high and 13% for 53 coordination numbers. No formation energy or thermal conductivity was compared.", "properties": {"density": {"bar": "met", "least_change_taken_as_resolved": "12%"}, "Young's modulus": {"bar": "missed, with an error in a change of 21% (23% among films), against a bar of 11% and 64% for predicting no change", "least_change_taken_as_resolved": "26%"}, "refractive index": {"bar": "missed, with an error in a change of 4.1% among films, against a bar of 3.5% and 19% for predicting no change", "least_change_taken_as_resolved": "7%"}, "dielectric constant κ": {"bar": "missed, with an error in a change of 37% (45% among films), against a bar of 15% and 90% for predicting no change", "least_change_taken_as_resolved": "57%"}, "Tauc gap": {"bar": "missed, with an error in a change of 23%, against a bar of 9% and 39% for predicting no change", "least_change_taken_as_resolved": "26%"}, "mean bond length": {"bar": "missed, with an error in a change of 2.7% among films, against a bar of 2% and 22% for predicting no change", "least_change_taken_as_resolved": "4%"}, "mean coordination number": {"bar": "missed, with an error in a change of 13% (15% among films), against a bar of 10% and 69% for predicting no change", "least_change_taken_as_resolved": "17%"}}}, "atoms_in_the_cell": {"Hf": 3, "Mg": 9, "O": 64, "Ta": 18, "Zr": 2}, "density_g_per_cm3": 7.267, "youngs_modulus_gpa": 115.725, "mean_coordination": 5.688, "mean_bond_length_angstrom": 2.018, "formation_energy_ev_per_atom": -3.134, "static_dielectric_constant": 19.511, "refractive_index": 2.064, "tauc_gap_ev": 4.842, "bulk_modulus_gpa": 113.685, "shear_modulus_gpa": 43.495, "electronic_dielectric_constant": 4.105, "hse06_gap_between_levels_at_gamma_ev": 4.488, "failures": [], "structure_from_the_learned_potential": {"cubic_cell_side_angstrom": 10.808, "positions_angstrom": {"Hf": [[0.615, 4.785, 9.453], [6.026, 0.271, 5.11], [6.17, 5.077, 2.869]], "Mg": [[1.685, 6.296, 3.801], [9.055, 9.472, 5.222], [3.081, 3.661, 3.817], [9.727, 6.378, 7.422], [1.772, 2.059, 8.812], [0.302, 7.976, 1.619], [5.992, 10.003, 10.788], [0.372, 0.914, 3.963], [5.093, 7.764, 8.86]], "O": [[0.52, 1.523, 1.786], [6.576, 1.378, 6.921], [1.167, 9.065, 10.701], [0.785, 3.522, 7.699], [10.691, 6.857, 3.355], [4.768, 9.266, 4.881], [2.149, 7.973, 2.466], [9.737, 2.757, 5.305], [6.195, 0.957, 9.609], [4.297, 5.641, 6.253], [4.84, 6.281, 1.797], [7.393, 1.964, 4.773], [0.6, 6.608, 8.523], [7.253, 3.23, 2.107], [8.963, 7.677, 6.007], [10.189, 5.352, 5.762], [1.942, 4.854, 5.186], [2.435, 6.847, 10.737], [8.782, 8.747, 3.47], [4.321, 0.234, 6.941], [10.45, 10.693, 5.701], [4.677, 8.473, 10.647], [7.329, 9.823, 6.06], [0.931, 9.277, 8.001], [5.077, 3.237, 0.435], [3.626, 2.768, 6.925], [6.173, 6.664, 4.308], [10.261, 3.551, 2.859], [2.694, 4.827, 8.792], [9.799, 7.305, 0.339], [2.559, 0.25, 0.729], [4.351, 1.329, 4.558], [9.255, 0.966, 3.304], [7.934, 0.778, 0.927], [1.604, 2.365, 4.867], [7.714, 4.061, 7.056], [7.122, 5.96, 10.7], [8.024, 6.876, 8.29], [6.816, 10.625, 3.354], [7.424, 9.029, 1.014], [7.95, 6.411, 2.434], [9.539, 4.854, 8.838], [4.266, 9.206, 2.251], [5.853, 7.818, 6.949], [0.334, 0.739, 9.551], [9.355, 1.518, 7.706], [6.594, 9.142, 9.036], [4.899, 4.164, 3.825], [7.721, 3.206, 10.091], [5.576, 3.363, 8.436], [2.141, 10.605, 4.399], [9.191, 9.612, 8.047], [2.86, 2.549, 2.156], [3.287, 7.934, 8.234], [1.765, 3.036, 10.598], [3.063, 7.487, 4.73], [10.31, 9.896, 1.634], [0.049, 4.717, 0.524], [3.576, 1.55, 9.43], [5.194, 0.8, 1.058], [8.004, 4.623, 4.14], [5.423, 5.803, 8.714], [1.589, 0.907, 7.195], [1.957, 4.809, 2.549]], "Ta": [[8.618, 2.922, 3.49], [3.19, 9.171, 3.744], [0.544, 3.876, 5.875], [5.089, 1.519, 8.228], [6.744, 2.18, 0.444], [8.193, 2.392, 6.55], [8.07, 7.242, 0.796], [10.652, 10.79, 7.579], [8.377, 10.277, 2.363], [4.912, 7.262, 5.473], [1.007, 3.508, 1.598], [7.635, 8.62, 7.618], [0.72, 0.097, 0.475], [3.709, 7.577, 1.13], [1.728, 7.997, 9.146], [3.695, 1.867, 0.64], [4.22, 4.656, 7.852], [2.984, 1.26, 5.857]], "Zr": [[7.46, 4.9, 8.977], [9.031, 6.58, 4.263]]}}, "structure_relaxed_by_dft": {"cubic_cell_side_angstrom": 10.604, "positions_angstrom": {"Hf": [[0.415, 5.214, 9.371], [5.83, 0.429, 4.946], [6.311, 4.733, 2.239]], "Mg": [[1.635, 6.22, 3.767], [8.763, 9.412, 5.265], [3.594, 3.43, 4.226], [9.523, 6.481, 7.234], [1.83, 2.26, 8.821], [0.266, 7.467, 1.503], [5.316, 9.239, 0.249], [0.459, 0.752, 3.919], [4.631, 7.687, 8.388]], "O": [[0.865, 1.152, 1.79], [6.139, 1.791, 6.564], [1.526, 9.598, 10.481], [0.755, 3.699, 7.584], [10.413, 6.69, 3.27], [4.77, 9.184, 4.539], [2.034, 7.994, 2.263], [9.537, 2.811, 5.238], [6.491, 1.042, 9.077], [4.258, 5.442, 6.089], [4.646, 5.693, 1.379], [7.33, 1.961, 4.505], [0.631, 6.81, 8.122], [7.657, 2.972, 1.796], [8.495, 7.645, 6.104], [10.041, 5.405, 5.607], [2.018, 4.616, 4.842], [1.6, 6.756, 10.508], [8.512, 8.618, 3.54], [4.245, 0.13, 6.86], [10.174, 0.007, 5.754], [3.745, 7.917, 10.124], [7.059, 9.919, 6.068], [0.41, 9.292, 8.239], [5.384, 2.954, 0.87], [3.418, 2.655, 7.248], [6.312, 6.553, 4.116], [10.58, 3.295, 2.95], [2.565, 4.86, 8.878], [9.756, 6.583, 0.111], [3.47, 0.113, 2.143], [4.109, 1.549, 4.73], [9.205, 0.76, 3.166], [8.518, 0.64, 0.635], [1.471, 2.127, 5.051], [7.334, 4.369, 6.733], [6.878, 5.487, 0.101], [7.759, 7.132, 8.813], [6.611, 10.549, 3.122], [7.234, 8.732, 0.85], [7.867, 6.399, 2.137], [9.214, 5.042, 8.543], [4.5, 8.276, 1.893], [5.711, 7.715, 6.712], [0.093, 1.151, 9.449], [8.876, 1.787, 7.548], [5.918, 9.086, 8.916], [5.257, 4.065, 3.609], [7.723, 3.172, 9.741], [5.379, 3.377, 8.559], [2.099, 10.153, 4.522], [8.635, 9.821, 8.176], [3.059, 2.716, 2.446], [2.946, 8.205, 7.641], [2.433, 2.639, 0.125], [3.237, 7.267, 4.248], [9.898, 9.213, 1.336], [0.277, 3.855, 0.206], [3.786, 1.049, 9.627], [5.595, 0.517, 0.772], [8.075, 4.505, 3.758], [5.223, 5.817, 8.548], [1.524, 0.877, 7.384], [2.036, 5.27, 1.971]], "Ta": [[8.745, 2.758, 3.323], [3.363, 9.148, 3.201], [0.546, 3.864, 5.751], [4.927, 1.459, 8.153], [7.031, 1.814, 0.179], [7.822, 2.653, 6.299], [7.969, 6.987, 0.344], [10.192, 0.292, 7.638], [8.109, 9.908, 2.238], [4.914, 7.03, 5.16], [1.425, 3.484, 1.65], [7.235, 8.683, 7.66], [0.143, 0.121, 0.449], [3.286, 6.874, 1.082], [1.726, 8.169, 8.986], [3.946, 1.675, 0.99], [4.016, 4.56, 7.794], [2.692, 0.824, 5.851]], "Zr": [[7.164, 4.829, 8.772], [8.675, 6.489, 4.144]]}}, "run_times": ["melt and quench on the learned potential PET-MAD-S 1.6 (with VASP's single points, to correct its pressure), 6 runs (96 to 99 atoms): 6,625 to 8,419 s each on 4 vCPUs (AMD EPYC).", "r²SCAN+rVV10 relaxation in VASP, 6 runs (96 to 99 atoms): 313 to 2,900 s each on 16 vCPUs (AMD EPYC, Intel Xeon).", "r²SCAN response to a field in VASP, 4 runs (96 to 99 atoms): 1,175 to 2,029 s each on 16 vCPUs (AMD EPYC).", "r²SCAN+rVV10 force constants in VASP, 4 runs (96 to 99 atoms): 598 to 716 s each on 16 vCPUs (AMD EPYC).", "r²SCAN+rVV10 elastic constants in VASP, 6 runs (96 to 99 atoms): 739 to 2,180 s each on 16 vCPUs (AMD EPYC, Intel Xeon).", "HSE06 levels in VASP, 4 runs (96 to 99 atoms): 167 to 270 s each on 16 vCPUs (AMD EPYC, Intel Xeon).", "r²SCAN optical spectrum in VASP, 4 runs (96 to 99 atoms): 530 to 951 s each on 16 vCPUs (AMD EPYC, Intel Xeon)."]}